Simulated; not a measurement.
{"formula": "FeP4", "space_group": "C222_1", "property": "band gap under pressure", "method": {"name": "r²SCAN, from cells of slightly less and more volume with the shape and atoms relaxed, at 0 K", "program": "dft", "known_error": "In our tests of r²SCAN on nine mostly stiff crystals without moments, the gap's dE/d ln V was on average 1.0 eV from the measured one and its dE/dP 7 meV per GPa, though a soft crystal's error per GPa can be many times that."}, "notes": ["The remaining notes are on the crystal's structure and ground state.", "A real form can lie above another if it is made at high pressure or temperature. DFT can also misrank two forms, as r²SCAN puts rutile above anatase, and hcp Co above bcc.", "r²SCAN puts the magnetic metals Cr, Fe and Co too low in energy beside many of their compounds, so one that has been made can seem unstable, most of all where that element is among its competing phases.", "The gap in r²SCAN is typically 20 to 30% too narrow, by our tests."], "caution": "Some of these results are doubtful; see the notes after them.", "values": {"gap_slope_with_pressure_meV_per_GPa": 6.1, "gap_slope_with_log_volume_eV": -0.9, "least_direct_gap_slope_with_log_volume_eV": -0.35, "hydrostatic_bulk_modulus_GPa": 146}, "structure": {"cell": {"a": 4.989, "b": 10.205, "c": 5.53}, "sites": [["Fe", "4b", 0, 0.1736, 0.25], ["P", "8c", 0.1802, 0.1823, 0.6339], ["P", "8c", 0.2116, 0.4812, 0.6976]], "relaxed_in": "r²SCAN", "starting_structure": "a measured one from the Crystallography Open Database"}, "ground_state": {"method": "r²SCAN", "program": "dft", "energy_above_hull_meV_per_atom": 27, "band_gap_eV": 1.1, "magnetic_order": "none"}, "notes_on_the_results": {"notes": ["With 2% less and more volume (steps of 0.02 in ln V), and the shape and atoms relaxed, the pressure changes by +3.05 and −2.78 GPa, which is a bulk modulus of 146 GPa. Each 1% of volume changes a by 0.27%, b by 0.37% and c by 0.37%.", "The r²SCAN gap changes by +17 meV when squeezed and by −19 meV when stretched, so dE/d ln V is −0.90 eV and dE/dP is 6.1 meV per GPa.", "The least direct gap changes by +7 meV when squeezed and by −7 meV when stretched, so its dE/d ln V is −0.35 eV and its dE/dP is 2.4 meV per GPa.", "A slope of under 1 eV in the volume is within the method's error, so even its sign is unsure.", "The remaining notes are on the crystal's structure and ground state.", "The crystal lies 27 meV per atom above another structure of this formula, a measured one (COD 1539808) in space group C2/c."]}, "run_times": {"this_property": ["r²SCAN relaxation in a fixed cell, 6 runs (10 atoms, 300 k-points): from 7 s (2 steps) to 12 s (4 steps) on 16 vCPUs (AMD EPYC), summing to 62 s.", "r²SCAN single point with band energies, 3 runs (10 atoms, 72 k-points, bands at 55 k-points): 12 to 14 s each on 4 vCPUs (AMD EPYC), summing to 39 s.", "Together these used 19 vCPU-minutes."]}}